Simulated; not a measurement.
{"formula": "Rb2Se2", "space_group": "P-62m", "property": "point defect", "of": {"defect": "As on Se's site", "site": ["Se", "4h", "1/3", "2/3", 0.1969]}, "method": {"name": "HSE06 supercell at one k-point, with the atoms held where r²SCAN+rVV10 left them after a search in PBEsol, and corrected for its size", "program": "VASP 6.6.1, with our DFT code for the band gap and the permittivities, and pydefect 0.10.1 for the correction"}, "notes": ["Charges from +1 to −1 were calculated, in a supercell of 48 atoms whose images lie 11.1 Å apart. There, at one mean-value k-point, away from Γ, VASP relaxed 13 defect structures with PBEsol, and then, with r²SCAN+rVV10, the best at each charge that the defect held. A relaxation stops, often at its first step in the second functional, once it is predicted to gain under 4 meV more in the first or 8 meV in the second, and that gain is counted. One that runs out of steps may have up to 50 meV left. The size correction (after Kumagai and Oba) uses a static permittivity of 4.7 to 6.8 by axis. Of two sites it is on the one that is lowest at a charge of −1, by 0.02 eV in PBEsol. Its other charges were started only there, and on another site its levels may differ.", "Each charge's spin was chosen at a k-point that splits degenerate levels, and in PBEsol unless another came close there, so a higher one may be the true one. Only the nearest neighbours are listed, so longer bonds may be left out.", "The remaining notes are on the crystal's structure and ground state.", "A real form can lie above another if it is made at high pressure or temperature. DFT can also misrank two forms, as r²SCAN puts rutile above anatase, and hcp Co above bcc.", "The gap in r²SCAN+rVV10 is typically 20 to 30% too narrow, by our tests."], "structure": {"cell": {"a": 9.272, "c": 6.145}, "sites": [["Rb", "3f", 0.3134, 0, 0], ["Rb", "3g", 0.6479, 0, 0.5], ["Se", "2e", 0, 0, 0.3045], ["Se", "4h", "1/3", "2/3", 0.1969]], "relaxed_in": "r²SCAN+rVV10", "starting_structure": "a calculated one from the Materials Project"}, "values": {"host_band_gap_eV": 1.87, "stable_charges": [1, 0], "transition_levels": [{"charges": "+1/0", "above_valence_band_eV": 0.57, "below_conduction_band_eV": 1.3}]}, "ground_state": {"method": "r²SCAN+rVV10", "program": "our DFT code", "energy_above_hull_meV_per_atom": 14, "magnetic_order": "none"}, "notes_on_the_results": {"notes": ["VASP then ran HSE06 on three of the defect's structures and on the perfect cell, with the atoms held. Those are the states that were stable in r²SCAN or might become so, and the hybrid hasn't tested any other charge. The valence-band top is the perfect cell's highest level, moved by r²SCAN's step from its k-point to the true top, and the gap of 1.9 eV is HSE06's by our DFT code.", "As the Fermi level rises through the gap, the defect's charge goes from +1 to 0. (+1/0) lies 0.57 eV above the valence-band top and 1.30 eV below the conduction-band bottom. No negative state was found to be stable in the gap (though the crossing (0/−1) lies only 0.12 eV inside the conduction band).", "Counting from the valence-band top, the study from r²SCAN+rVV10's energies, in the same gap, has (+1/0) at 0.54 eV; (0/−1) at 1.81 eV.", "At a charge of 0, with one unpaired electron and 67% of the atoms' spin on one As, it has 1 Se at 2.40 Å, where Se had 1 Se at 2.42 Å. At a charge of +1, with two unpaired electrons and 62% of the atoms' spin on one As, it has 1 Se at 2.31 Å, where Se had 1 Se at 2.42 Å.", "The remaining notes are on the crystal's structure and ground state.", "The crystal lies 14 meV per atom above another structure of this formula, one built by analogy with a form of RbTe, in space group Pbam."], "on_the_method": {"known_error": "Only two deep acceptors' levels were checked, which were 0.06 and 0.13 eV deeper than measured."}}, "run_times": {"this_property": ["Our DFT code, r²SCAN single point, 2 runs (12 atoms): 17 s (36 k-points) and 27 s (96 k-points) on 4 vCPUs (AMD EPYC).", "Our DFT code, r²SCAN single point with band energies (12 atoms, 36 k-points, bands at 44 k-points): 20 s on 16 vCPUs (AMD EPYC).", "Our DFT code, r²SCAN single point with band energies, 2 runs (12 atoms, 36 k-points): 22 s (bands at 6 k-points) and 25 s (bands at 12 k-points) on 4 vCPUs (AMD EPYC).", "Our DFT code, HSE06 single point with band energies (12 atoms, 45 k-points, bands at 1 k-point): 81 s on 16 vCPUs (AMD EPYC).", "Our DFT code, r²SCAN single point with band energies (12 atoms, 80 k-points, bands at 4 k-points): 17 s on 4 vCPUs (AMD EPYC).", "Our DFT code, r²SCAN DFPT Γ-point phonons, permittivity and Born charges with their ground state (12 atoms, 45 k-points, further k-points of its own for the field's response): 79 s on 16 vCPUs (AMD EPYC).", "pydefect, finite-size charge corrections, 14 runs: 2 to 4 s each on 4 vCPUs (AMD EPYC), summing to 35 s.", "Its runs, timed or not, include those on the perfect crystal, and the semilocal search for the defect's structures."]}}